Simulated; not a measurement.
{"formula": "Nb2Co7", "space_group": "Fmmm", "property": "surface energy and work function", "of": {"face": "(1 1 1)", "terminations": ["Co, with Nb at 0.10 Å beneath it as cut", "4 Co, with Co at 1.26 Å beneath it as cut"]}, "method": {"name": "r²SCAN on a slab", "program": "dft", "known_error": "In our r²SCAN tests on four faces of Fe and Ni, work functions were 0.25 to 1.0 eV too low, and Fe's mean surface energy matched measurement; other magnets' are untested."}, "notes": ["The slab was started in the crystal's magnetic order, and no other was tried at the face.", "The surface stress is rough: in our test on one face of a metal, it went from 0.8 to 1.9 N/m with the mesh and the thickness.", "The moments are sizes, for each element's outermost atoms, however deep those lie. Each is within a sphere whose radius is about 0.4 of its atom's shortest bond, so a change in that bond at the face changes the value by that alone.", "The cut breaks 33.9 Co–Co (2.23 to 2.83 Å) and 33.9 Nb–Co (2.63 to 2.85 Å) bonds per nm², for the two new faces together.", "The slab's two sides differ, so its energy and stress are their means, and any pair of numbers is in the order of the terminations.", "The slab is bare and stoichiometric. A learned potential (PET-OMat) chose its cut and starting positions, from which r²SCAN relaxed it, with its middle held. A reconstruction may have been missed, and no other thickness was tried.", "The remaining notes are on the crystal's structure and ground state.", "r²SCAN puts the magnetic metals Cr, Fe and Co too low in energy beside many of their compounds, so one that has been made can seem unstable, most of all where that element is among its competing phases.", "r²SCAN can give a metal moments that are too large, or that the real one lacks, and can choose the wrong order."], "structure": {"cell": {"a": 4.456, "b": 8.31, "c": 11.884}, "sites": [["Nb", "8i", 0, 0, 0.3665], ["Co", "4a", 0, 0, 0], ["Co", "8e", 0.25, 0.25, 0], ["Co", "16m", 0, 0.1625, 0.1763]], "relaxed_in": "r²SCAN", "starting_structure": "a calculated one from the Materials Cloud three-dimensional crystals database, as copied in the data set Massive Atomic Diversity", "slab": {"atoms": 27, "thickness_A": 11.2, "surface_cell": {"a": 4.71, "b": 6.35, "gamma": 80.5}}}, "values": {"mean_surface_energy_J_per_m2": 2.62, "work_function_eV": [4.31, 4.64], "mean_tensile_surface_stress_averaged_over_directions_N_per_m": 2.1, "outer_atoms_move_out_from_slab_middle_A": [{"Co": -0.27}, {"Co": {"least": -0.24, "greatest": 0.1}}], "moment_within_spheres_of_topmost_atoms_μB": [{"Co": 1.79}, {"Co": 1.87}], "their_moment_within_spheres_in_the_crystal_μB": [{"Co": 1.57}, {"Co": {"least": 1.48, "greatest": 1.79}}]}, "ground_state": {"method": "r²SCAN", "program": "dft", "energy_above_hull_meV_per_atom": 11, "magnetic_order": "ferromagnetic"}, "notes_on_the_results": {"notes": ["Another cut of this face gives 2.62 J/m².", "The remaining notes are on the crystal's structure and ground state.", "The crystal's relaxation began in space group C2/m with 9 atoms in the primitive cell, and ended within 0.03 Å of the higher symmetry of space group Fmmm."]}, "run_times": {"this_property": ["The learned potential PET-OMat, first guess at the structure, which DFT may not use (9 atoms): 9 s on 4 vCPUs (Intel Xeon).", "The learned potential PET-OMat, screening and relaxations of candidate slabs, 4 runs (at most 96 atoms): from 39 s (1 face) to 3.9 min (13 faces) on 16 vCPUs, summing to 6.8 min.", "r²SCAN relaxation in a fixed cell, 4 runs (spin-polarised, cell with vacuum): from 6.5 min (18 atoms, 81 k-points, 6 steps) to 61 min (54 atoms, 24 k-points, 7 steps) on 16 vCPUs, summing to 1.9 h.", "r²SCAN single point, 7 runs (spin-polarised): from 4.0 min (18 atoms, 169 k-points, cell with vacuum) to 70 min (18 atoms, 1,080 k-points) on 16 vCPUs, summing to 2.2 h.", "r²SCAN single point (54 atoms, 60 k-points, spin-polarised, cell with vacuum): 17 min on 32 vCPUs (AMD EPYC).", "Together these used 78 vCPU-hours.", "These runs were for 4 cuts of its faces together."]}}